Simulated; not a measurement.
{"formula": "Cu2CdGeS4", "space_group": "I-42m", "property": "Seebeck coefficient against doping and temperature", "of": {"carriers": "holes"}, "method": {"name": "Boltzmann equation at a constant relaxation time, on HSE06's bands with spin–orbit coupling, as our own script fitted them to its levels and r²SCAN's", "program": "The DFT code and BoltzTraP2 26.3.1", "known_error": "In our tests on 16 doped crystals with gaps under 1 eV in r²SCAN, it missed 66 measured coefficients by 20 μV/K in the median, and nine in ten by under 70."}, "notes": ["BoltzTraP2 interpolated the bands from 171 k-points that symmetry leaves distinct, and misses further points near the edges by about 2 meV.", "Each mass is that of one parabolic band with as many holes and the same conductivity or Seebeck coefficient.", "The values without an axis are for grains of all orientations side by side.", "While one sign of carrier conducts, the coefficient depends on how the relaxation time changes with energy, and not on its length. The second set of values has scattering in proportion to the density of states, which in doped crystals missed measurements by more, nearly always falling short, and sometimes had the wrong sign.", "Doping only moves the Fermi level in the static crystal's bands, which is crude at 10²¹ per cm³. Phonon drag and polarons are left out, and whether the crystal can be so doped or so heated isn't calculated.", "The remaining notes are on the crystal's structure and ground state.", "r²SCAN puts Cu's and Ag's filled d levels too high, so such a compound's gap is typically 0.6 to 1.1 eV too narrow, and can close."], "caution": "Some of these results are doubtful; see the notes after them.", "structure": {"cell": {"a": 5.495, "c": 10.474}, "sites": [["Cu", "4d", 0, 0.5, 0.25], ["Cd", "2a", 0, 0, 0], ["Ge", "2b", 0, 0, 0.5], ["S", "8i", 0.2267, 0.2267, 0.3663]], "relaxed_in": "r²SCAN", "starting_structure": "a calculated one from the Alexandria database"}, "values": {"net_doping_per_cm3": [1e+18, 1e+19, 1e+20, 1e+21], "seebeck_coefficient_microvolt_per_K": {"300 K": [595, 399, 212, 66], "600 K": [690, 492, 297, 122], "900 K": [745, 546, 350, 166]}, "seebeck_coefficient_with_scattering_by_density_of_states_microvolt_per_K": {"300 K": [459, 273, 143, 39], "600 K": [611, 415, 230, 74], "900 K": [673, 476, 282, 105]}, "seebeck_coefficient_by_axis_microvolt_per_K": {"a": {"300 K": [596, 400, 214, 67], "600 K": [693, 495, 299, 126], "900 K": [749, 551, 354, 172]}, "c": {"300 K": [594, 398, 210, 63], "600 K": [685, 487, 291, 115], "900 K": [735, 537, 340, 155]}}, "conductivity_over_relaxation_time_1e18_per_ohm_m_s": {"300 K": [0.033, 0.33, 3.3, 32], "600 K": [0.032, 0.32, 3.2, 31], "900 K": [0.03, 0.3, 3.0, 28]}, "conductivity_over_relaxation_time_by_axis_1e18_per_ohm_m_s": {"a": {"300 K": [0.032, 0.32, 3.2, 33], "600 K": [0.032, 0.32, 3.2, 31], "900 K": [0.031, 0.31, 3.0, 29]}, "c": {"300 K": [0.034, 0.34, 3.4, 32], "600 K": [0.033, 0.32, 3.2, 30], "900 K": [0.029, 0.29, 2.9, 26]}}, "undoped_seebeck_coefficient_microvolt_per_K": {"900 K": -520}, "undoped_seebeck_coefficient_with_scattering_by_density_of_states_microvolt_per_K": {"900 K": -878}, "undoped_seebeck_coefficient_by_axis_microvolt_per_K": {"a": {"900 K": -509}, "c": {"900 K": -542}}, "undoped_conductivity_over_relaxation_time_1e18_per_ohm_m_s": {"900 K": 0.00032}, "undoped_conductivity_over_relaxation_time_by_axis_1e18_per_ohm_m_s": {"a": {"900 K": 0.00032}, "c": {"900 K": 0.00033}}, "undoped_carriers_of_each_sign_per_cm3": {"900 K": 2100000000000000.0}, "fermi_level_below_the_valence_band_top_eV": {"300 K": [-0.09, -0.03, 0.04, 0.18], "600 K": [-0.26, -0.14, -0.02, 0.16], "900 K": [-0.46, -0.28, -0.09, 0.13]}, "conductivity_mass_in_electron_masses": {"300 K": [0.86, 0.86, 0.85, 0.87], "600 K": [0.87, 0.87, 0.87, 0.92], "900 K": [0.93, 0.93, 0.94, 1.0]}, "seebeck_mass_in_electron_masses": {"300 K": [2.2, 2.2, 2.3, 2.3], "600 K": [2.3, 2.3, 2.3, 2.3], "900 K": [2.3, 2.3, 2.3, 2.4]}, "highest_power_factor_over_relaxation_time_1e10_W_per_m_K2_s": {"300 K": 18, "600 K": 46, "900 K": 78}, "doping_at_that_power_factor_per_cm3": {"300 K": 3e+20, "600 K": 7e+20, "900 K": 1e+21}, "seebeck_coefficient_at_that_power_factor_microvolt_per_K": {"300 K": 128, "600 K": 142, "900 K": 166}, "gap_of_these_bands_eV": 1.6}, "ground_state": {"method": "r²SCAN", "program": "dft", "energy_above_hull_meV_per_atom": 0, "magnetic_order": "none"}, "notes_on_the_results": {"notes": ["The bands are r²SCAN's, corrected by a fit to HSE06's own levels at 42 k-points. Near the edges the fit misses a point that is left out of it by about 8 meV, on average.", "The bands have a gap of 1.60 eV, against a gap of 0.74 eV in r²SCAN with spin–orbit coupling.", "Within 0.3 eV of their top, the valence bands have maxima at Γ (one valley) and at Γ (one valley, shared by 2 bands, 0.03 eV lower).", "The undoped values hang on the gap, and the coefficient above all on the assumption that electrons and holes have the same relaxation time. At 900 K they hold only for a perfect crystal, since a real one's defects can outnumber so few carriers. At 900 K the coefficient can be tens of μV/K off, since the sums count no state over 18 kT from the Fermi level. At 300 and 600 K the gap is too wide for the sums to give them.", "The highest power factor is sought among the dopings of 10¹⁷ to 10²¹ per cm³ that give the coefficient the carriers' own sign, and leave the Fermi level within 0.5 eV of the gap. At 900 K it is still rising at one of those limits."]}, "run_times": {"this_property": ["r²SCAN+SOC single point with band energies, 4 runs (8 atoms, 147 k-points): from 12 s (bands at 12 k-points) to 22 s (bands at 82 k-points) on 16 vCPUs (AMD EPYC), summing to 65 s.", "r²SCAN+SOC single point with band energies, 2 runs (8 atoms, 147 k-points): 21 s (bands at 6 k-points) and 22 s (bands at 8 k-points) on 4 vCPUs (AMD EPYC).", "Gaussian-process model of a hybrid's correction to the bands, 3 runs: 2 s each on 4 vCPUs (AMD EPYC), summing to 6 s.", "HSE06+SOC single point with band energies, 2 runs (8 atoms, 3×3×3 k-mesh, light settings): 94 s (bands at 16 k-points) and 2.0 min (bands at 20 k-points) on 16 vCPUs (AMD EPYC).", "BoltzTraP2, band interpolation and Boltzmann transport (8 atoms, 10 bands, 171 irreducible k-points): 12 s on 4 vCPUs (AMD EPYC).", "BoltzTraP2, band interpolation and search for valleys (8 atoms, 10 bands, 171 irreducible k-points): 12 s on 4 vCPUs (AMD EPYC).", "Together these used 79 vCPU-minutes."]}}